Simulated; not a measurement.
{"property": "migration barrier of a dopant or an impurity", "host": "HfZrO4", "host_structure": "ordered ferroelectric", "guest": "Ti", "defect": "interstitial Ti", "charge": 2, "unpaired_electrons": 2, "choice_of_charge": "A rough first look in r²SCAN tried the charges +4, +3 and +2. This one was taken as the lowest of those over part of the gap. It needn't be the stable one at a given Fermi level.", "definition": "The highest point of the lowest path that was found on which the guest can travel without end in at least one direction, counted from the defect's lowest form (a form is a relaxed local minimum), at a fixed charge and spin. As for diffusion in equilibrium, the path needn't pass through that form, though a guest that starts there has to get out of it first. The guest may take a host atom's site while that atom stays beside it (within 3.3 Å for the lowest form, unless the path has a lower one, and about 4.7 Å on the way, or 0.3 Å more in the larger cell). It leaves out the energy to form the defect, and any trapping at others.", "method": "Plane-wave PAW DFT in our DFT code, on the host's r²SCAN lattice, with the supercell fixed and all atoms free. Forms were relaxed from many starts and joined by climbing-image elastic bands, in r²SCAN at 420 eV, in 96 sites with one mean-value k-point. The search then went on from its low forms and hops in 240 sites with the Γ point. In all it took 389 relaxations and 314 bands in r²SCAN. r²SCAN's barrier is from single points on the deciding structures, at 520 eV with one mean-value k-point. HSE06's adds to each of those the change from r²SCAN to HSE06 in the 96-site cell, where both relaxed the forms and the bands. HSE06 had no search of its own. The number of unpaired electrons was held, and a path on which it changes could be lower. A charged cell has a uniform background, and no correction, which would nearly cancel in a barrier. There is no zero-point, thermal, spin–orbit or added dispersion term.", "known_errors": "Against measured barriers of interstitials, r²SCAN missed 13 in covalent semiconductors, mostly silicon, by 0.11 eV on average (at worst 0.75 too low); 5 of H, Li and He in TiO₂, SnO₂ and In₂O₃ by 0.42 eV on average (at worst 1.15 too low); and 10 loosely measured ones, most in nitrides, by 0.43 eV on average (at worst 1.15 too low). HSE06 did about as well. None was of a halogen or in HfO₂, ZrO₂ or Al₂O₃, and a measured barrier can include trapping or be along a harder direction. The search can miss a lower form or path. A second one, with other random starts and twice the effort, moved 3 of 97 barriers by over 0.1 eV. VASP, on the same structures, came within 0.02 eV of 18 r²SCAN barriers of closed-shell defects in hosts with a gap, on average, and 0.11 at worst.", "doubts": ["Some of these results are doubtful; see the notes after them."], "migration_barrier_eV": {"r2SCAN": 2.76, "HSE06": 2.9}, "r2SCAN_barrier_is_for_travel": "along [1 0 0]", "directions": {"about": "These are r²SCAN's as relaxed, and those by extent count from form A. Directions and planes are in the conventional cell, and stand for their equivalents, which together may span more dimensions than one path does. All but the lowest had a lighter search, and so are upper bounds.", "r2SCAN_barriers_by_extent_of_travel_eV": {"along [1 0 0]": 2.76, "within the (0 1 0) plane": 3.0, "in all three dimensions": 3.3}}, "path": {"about": "Structures and energies here are r²SCAN's as relaxed, before the final single points, and energies count from form A. A letter stands for all of a form's copies by symmetry, and a hop may be taken either way. Up to five of the lowest forms are listed, with those on the path. Other atoms than those named may lie well off their sites.", "forms": {"A": {"r2SCAN_energy_eV": 0.0, "is": "Ti between the sites. Nearest to the guest are 6 O at 1.93 to 2.19 Å."}, "B": {"r2SCAN_energy_eV": 0.03, "is": "Ti between the sites. Nearest to the guest are 6 O at 1.92 to 2.18 Å."}, "C": {"r2SCAN_energy_eV": 1.56, "is": "Ti 0.9 Å from a site of Hf, with a displaced Hf atom 2.6 Å from it. Nearest to the guest are 5 O at 1.92 to 2.18 Å."}, "D": {"r2SCAN_energy_eV": 1.59, "is": "Ti 0.8 Å from a site of Zr, with a displaced Zr atom 2.5 Å from it. Nearest to the guest are 5 O at 1.92 to 2.16 Å."}, "E": {"r2SCAN_energy_eV": 2.05, "is": "Ti 0.5 Å from a site of Zr, with a displaced Zr atom 2.6 Å from it. Nearest to the guest are 6 O at 1.92 to 2.20 Å."}, "F": {"r2SCAN_energy_eV": 2.28, "is": "Ti between the sites. Nearest to the guest are 5 O at 1.85 to 2.17 Å."}}, "hops": [{"hop": 1, "between": ["A", "B"], "largest_moves": "Ti by 3.0 Å", "r2SCAN_energies_along_it_eV": [0.0, 0.26, 1.34, 2.76, 2.56, 1.69, 0.43, 0.03], "is_the_highest": true, "its_moments_or_occupations_change_on_the_way": true}, {"hop": 2, "between": ["B", "F"], "largest_moves": "Ti by 2.0 Å", "r2SCAN_energies_along_it_eV": [0.03, 0.29, 1.23, 2.21, 2.7, 2.59, 2.38, 2.28]}, {"hop": 3, "between": ["A", "F"], "largest_moves": "Ti by 1.1 Å", "r2SCAN_energies_along_it_eV": [0.0, 0.61, 1.83, 2.39, 2.28]}], "a_sequence_of_hops_that_repeats": [1, 2, 3], "at_the_highest_saddle": "Nearest to the guest are 5 O at 1.93 to 2.37 Å."}, "other_spins_with_energies_over_this_lowest_form": [{"unpaired_electrons": 0, "is_a_closed_shell": true, "lowest_form_eV": {"r2SCAN": 0.43, "HSE06": 0.44}, "top_of_its_path_eV": {"r2SCAN": 2.49, "HSE06": 2.69}}], "r2SCAN_as_relaxed_by_sites_in_the_supercell_eV": {"96": 2.47, "240": 2.76, "96, for the larger cell's form and saddle": 2.39}, "structures": {"about": "The cells are the host's r²SCAN ones. The atoms are those within 4.5 Å of the guest, in Å from it, as r²SCAN relaxed them. The saddle needn't lie beside the lowest form.", "space_group": "Pc (7)", "conventional_cell_ang": [[5.079, 0.0, 0.0], [0.0, 5.051, 0.0], [-0.016, 0.0, 5.266]], "supercell_ang": [[10.173, -10.103, -5.266], [-10.173, -10.103, 5.266], [-5.046, -10.103, -10.531]], "lowest_form": ["Ti 0.00 0.00 0.00", "O -1.10 0.93 -1.28", "O 1.44 1.40 0.19", "O 1.00 -1.32 1.16", "O -1.48 -1.22 0.67", "O -0.93 1.37 1.36", "O 0.91 -1.39 -1.42", "Hf -0.24 -0.28 2.60", "Zr 2.56 -0.20 -0.65", "Hf -0.32 2.70 -0.32", "Hf -0.22 -2.78 -0.27", "O -1.54 -1.54 -1.92", "O 1.58 0.76 -2.43", "Hf -0.24 -0.25 -3.00", "Zr -2.94 -0.27 -0.68", "O 1.54 0.77 2.92", "O -3.54 1.44 0.23", "Zr 2.25 2.45 2.02", "O 3.59 -1.30 0.75", "O 1.56 -3.64 0.25", "O 1.01 3.47 -1.68", "O -1.00 -3.64 1.46", "O 0.98 3.83 0.95", "Zr 2.31 -2.65 2.07", "O -1.55 -1.66 3.43", "O 1.01 -1.60 3.73", "Zr -2.82 2.41 2.01", "O -0.98 1.43 -3.84", "O -1.56 3.87 0.80", "O -1.53 3.50 -1.89", "O -1.05 0.80 4.13", "Zr -2.82 -2.63 2.00", "O 3.57 -1.60 -1.92", "O -4.07 -1.24 0.94", "O -3.58 0.73 -2.42", "O 3.99 1.35 1.36", "O 4.23 0.80 -1.26"], "highest_saddle": ["Ti 0.00 0.00 0.00", "O -0.41 1.72 0.77", "O 0.61 -1.71 -0.74", "O 0.46 -0.70 1.88", "O -0.14 1.15 -1.85", "O -1.82 -1.36 0.65", "Zr 1.65 -0.08 -1.80", "O 2.20 1.15 -0.08", "Hf -1.61 0.33 1.90", "O -2.07 -0.86 -1.91", "O -2.70 1.22 0.08", "Hf -1.37 2.62 -0.94", "Zr 1.21 -2.57 1.26", "Hf -1.37 -2.58 -1.09", "Zr 1.27 2.74 1.34", "O 3.00 -1.48 0.60", "O -0.24 1.40 3.13", "O 0.52 -0.86 -3.29", "O 0.46 3.60 -0.52", "Hf -1.32 0.19 -3.60", "O 2.40 1.54 2.63", "O -0.10 -3.89 0.19", "Hf 3.65 0.18 1.58", "O -2.57 1.60 -2.59", "O 2.54 1.50 -2.79", "O 3.48 -0.85 -2.04", "Zr -3.89 0.23 -1.35", "Zr 1.18 0.18 3.96", "O -2.20 -0.84 3.42", "O -2.77 1.72 2.78", "O -0.10 -3.52 -2.49", "O -2.25 3.70 0.68", "O -0.09 -3.46 2.83"]}, "notes_on_the_results": {"doubts": ["r²SCAN's barrier changed by +0.37 eV from the smaller supercell to the larger, so it may not be converged in the cell's size.", "If the spin changes on the way, to 0 unpaired electrons, the barrier in r²SCAN could be as low as 2.49 eV. The crossing between the spins wasn't calculated.", "If the spin changes on the way, to 0 unpaired electrons, the barrier in HSE06 could be as low as 2.69 eV. The crossing between the spins wasn't calculated."]}, "warnings_in_any_run_including_those_set_aside": {"cutoff_below_recommended": "The cutoff of 420 eV is below the recommended 500 eV.", "changed_orbitals": "An atom's p, d or f electrons moved to other orbitals or atoms between two SCF runs.", "changed_spin": "The magnetic moment of an atom or the cell changed by 0.5 Bohr magnetons between two SCF runs.", "neb_electronic_states": "The barrier may be based on energies from two different electronic states.", "neb_end_point": "The last end point is at least 0.026 eV higher than another geometry on the same side of the energy maximum, so the barrier from this end point is underestimated.", "lost_moment": "An atom or the cell lost its initial magnetic moment."}, "run_times": ["a first look at one charge, with several r²SCAN relaxations side by side, in our DFT code (97 atoms): 893 s on 16 vCPUs (AMD EPYC).", "a stretch of the search, which is many r²SCAN relaxations and elastic bands, in our DFT code, 25 runs (97 to 241 atoms): 619 to 7,744 s each on 16 vCPUs (AMD EPYC).", "r²SCAN single point, in our DFT code, 6 runs (97 atoms): 16 to 51 s each on 16 vCPUs (AMD EPYC).", "r²SCAN single point, at the higher cutoff and on the finer mesh, in our DFT code, 10 runs (241 atoms): 100 to 248 s each on 16 vCPUs (AMD EPYC).", "relaxations in r²SCAN and then in HSE06, in our DFT code, 4 runs (97 atoms): 162 to 316 s each on 16 vCPUs (AMD EPYC).", "elastic bands in r²SCAN and then in HSE06, with their ends' relaxations, in our DFT code, 6 runs (97 atoms): 1,018 to 3,379 s each on 16 vCPUs (AMD EPYC).", "HSE06 single point, in our DFT code, 2 runs (97 atoms): 106 to 220 s each on 16 vCPUs (AMD EPYC).", "r²SCAN single points that test a closed shell against spin-polarised states, in our DFT code (241 atoms): 445 s on 16 vCPUs (AMD EPYC).", "r²SCAN and HSE06 single points that test a closed shell against spin-polarised states, in our DFT code, 2 runs (97 atoms): 593 to 658 s each on 16 vCPUs (AMD EPYC)."]}